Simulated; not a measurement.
{"material": "Ag(001) on SiO₂(001) (α-cristobalite structure)", "family": "metal films on oxides and halides", "design": {"metal": "Ag(001)", "substrate": "cristobalite-SiO2(001)"}, "interface": "Ag(001) on SiO₂(001) (α-cristobalite structure)", "metal_structure": "fcc", "model": "A clean film on a clean face, at 0 K. It is strained to a common cell with at least six of its atoms to a layer, and never to a smaller one or a multiple of that, even where the two lattices match, so it usually meets the face at many different sites. The work of adhesion is the work to part them, or twice the metal's surface energy if that is less. The contact angle follows from it by the Young–Dupré equation.", "method": "r²SCAN+rVV10 with PAW at 450 eV, in the DFT code. The learned potential PET-MAD searched for the face's reconstruction and the film's placing, and DFT relaxed the lowest that it found, with the ceramic's lower half held and the film's outer layers rigid. There is no dipole correction. The ceramic's surface energy is that of the lowest reconstruction that PET-MAD found in short searches of the face's smallest cell and of larger ones, by r²SCAN+rVV10, with its own PAW datasets and a smooth cutoff centred on 540 eV. It was relaxed on the slab's top, and the underside's share was taken off, so that the value is for a slab with it on both faces. A longer search might lower it. Each material's crystal, the ceramic's surface energy, the metal's and an insulator's band edges were calculated once beforehand, and aren't among this design's timed runs. The crystals and edges are from the DFT code, and a surface energy whose method isn't given above is from the DFT code.", "check_against_measurements": {"summary": "The work of adhesion was compared with published wetting, mostly read at second hand (Harding 1970, Ogino 1973, Li 1992, Gladkikh 2015, and others). Nearly all is of liquid drops, whose works were divided by 0.78, the median ratio of the liquids' measured tensions to the calculated surface energies. On 46 pairs, changes were 0.73 J/m² off, against 0.84 for predicting none, but changes of substrate alone were no better than predicting none, and Fe, Co and Ni on silica came out about 1 J/m² too low. So the least change is supported only for a change of metal. A single contact angle, fitted to all pairs, does better, at 0.60. Pairs that reacted in the laboratory were left out, though some are allowed here, such as Ti on MgO. The angle was not scored, and the height and the barrier are unchecked. Three pairs that were found later, on Y₂O₃ and BaTiO₃, were missed by 0.4 to 0.6 J/m², and leave those figures nearly as they are. Only 16 of the listed crystals were compared, so the rest are unchecked, as are films of Sb, Bi and compounds.", "properties": {"work of adhesion": {"bar": "missed, with an error in a change of 0.73 J/m² where at most 0.45 was allowed, and 73% of signs right where 80% were needed", "least_change_taken_as_resolved": "0.8 J/m²"}}, "failed": {"a work of adhesion's change between two substrates": "an error in a change of 0.68 J/m², against a bar of 0.45 and 0.60 for predicting no change"}}, "caution": "Some of these results are doubtful; see the notes after them.", "work_of_adhesion_J_per_m2": null, "work_to_part_J_per_m2": null, "work_to_part_before_sides_relax_J_per_m2": null, "work_to_part_by_PET_MAD_J_per_m2": null, "given_back_as_sides_relax_J_per_m2": null, "contact_angle_degrees": null, "metal_surface_energy_J_per_m2": 1.29, "ceramic_surface_energy_mean_of_both_faces_J_per_m2": 0.92, "first_layer_above_highest_ceramic_atom_angstrom": 1.1, "first_layer_to_nearest_ceramic_atom": {"Ag–O": {"least_angstrom": 2.22, "mean_angstrom": 2.65, "film_atoms": 16, "film_atoms_near_the_least": 9, "near_means_within_angstrom": 0.35}, "Ag–Si": {"least_angstrom": 2.47, "mean_angstrom": 3.12, "film_atoms": 16, "film_atoms_near_the_least": 4, "near_means_within_angstrom": 0.35}}, "in_the_top_angstrom_of_a_cell_of_the_bare_face": "2 O and 1 Si, for the reconstruction under the film", "area_angstrom2": 119.9, "film_principal_strains": [-0.0501, -0.0501], "angle_as_laid_between_film_shortest_in_plane_bond_and_face_shortest_repeat_degrees": 26.6, "k_mesh": [3, 3, 1], "electron_barrier_with_HSE06_edges_eV": 3.53, "ceramic_HSE06_gap_on_its_mesh_eV": 7.63, "barrier_range_over_the_middle_atoms_eV": 0.39, "barrier_definition": "The bulk's HSE06 conduction edge, lined up on the electrostatic potential at the slab's middle atoms, less the slab's r²SCAN+rVV10 Fermi level. The range is the span of those atoms' line-ups. That span is between single sites of a thin, relaxed slab, and isn't the mean's error. In 173 test designs the innermost atoms alone moved the mean by at most about 0.25 eV.", "bulk_HSE06_and_r2SCAN_edges_seconds_on_16_CPUs": 22, "crystals": ["SiO₂ is indexed in P41212, with a = 4.897 Å, c = 6.746 Å, as DFT relaxed it. It started from the Crystallography Open Database's entry 9009686, which PET-MAD relaxed first."], "structure_relaxed_by_PET_MAD": {"cell_angstrom": [[4.897, 9.794, 0.0], [-9.794, 4.897, 0.0], [0.0, 0.0, 32.159]], "elements": ["O", "O", "O", "O", "O", "Si", "Si", "Si", "Si", "Si", "O", "O", "O", "O", "O", "O", "O", "O", "O", "O", "Si", "Si", "Si", "Si", "Si", "O", "O", "O", "O", "O", "O", "O", "O", "O", "O", "Si", "Si", "Si", "Si", "Si", "O", "O", "O", "O", "O", "O", "O", "O", "O", "O", "Si", "Si", "Si", "Si", "Si", "O", "O", "O", "O", "O", "O", "O", "O", "O", "O", "Si", "Si", "Si", "Si", "Si", "O", "O", "O", "O", "O", "O", "O", "O", "O", "O", "Si", "Si", "Si", "Si", "Si", "O", "O", "O", "O", "O", "O", "O", "O", "O", "O", "Si", "Si", "Si", "Si", "Si", "O", "O", "O", "O", "O", "O", "O", "O", "O", "O", "Si", "Si", "Si", "Si", "Si", "O", "O", "O", "O", "O", "Ag", "Ag", "Ag", "Ag", "Ag", "Ag", "Ag", "Ag", "Ag", "Ag", "Ag", "Ag", "Ag", "Ag", "Ag", "Ag", "Ag", "Ag", "Ag", "Ag", "Ag", "Ag", "Ag", "Ag", "Ag", "Ag", "Ag", "Ag", "Ag", "Ag", "Ag", "Ag", "Ag", "Ag", "Ag", "Ag", "Ag", "Ag", "Ag", "Ag", "Ag", "Ag", "Ag", "Ag", "Ag", "Ag", "Ag", "Ag", "Ag", "Ag", "Ag", "Ag", "Ag", "Ag", "Ag", "Ag", "Ag", "Ag", "Ag", "Ag", "Ag", "Ag", "Ag", "Ag"], "positions_angstrom": [[-3.75, 6.499, 5.5], [-3.75, 11.396, 5.5], [-8.647, 6.499, 5.5], [1.147, 6.499, 5.5], [1.147, 11.396, 5.5], [-3.356, 7.783, 6.191], [-3.356, 12.68, 6.191], [-8.253, 7.783, 6.191], [1.541, 7.783, 6.191], [-3.356, 2.886, 6.191], [-1.885, 8.407, 6.319], [-6.782, 3.51, 6.319], [-6.782, 8.407, 6.319], [3.012, 8.407, 6.319], [-1.885, 3.51, 6.319], [-4.295, 8.673, 7.143], [-4.295, 13.57, 7.143], [0.602, 3.776, 7.143], [0.602, 8.673, 7.143], [-4.295, 3.776, 7.143], [-0.948, 8.866, 7.555], [-5.844, 3.969, 7.555], [-5.844, 8.866, 7.555], [3.949, 8.866, 7.555], [-0.948, 3.969, 7.555], [-1.179, 5.502, 7.981], [-1.179, 10.399, 7.981], [-6.076, 5.502, 7.981], [-6.076, 10.399, 7.981], [-1.179, 0.605, 7.981], [-1.294, 7.955, 8.854], [-1.294, 12.852, 8.854], [-6.191, 7.955, 8.854], [3.603, 7.955, 8.854], [-1.294, 3.058, 8.854], [-1.528, 6.412, 9.265], [-1.528, 11.31, 9.265], [-6.425, 6.412, 9.265], [-6.425, 11.31, 9.265], [-1.528, 1.516, 9.265], [-3.078, 6.21, 9.672], [-3.078, 11.106, 9.672], [-7.975, 6.21, 9.672], [1.819, 6.21, 9.672], [1.819, 11.106, 9.672], [-0.628, 6.034, 10.552], [-0.628, 10.931, 10.552], [-5.525, 6.034, 10.552], [-5.525, 10.931, 10.552], [-0.628, 1.137, 10.552], [-3.978, 5.818, 10.955], [-3.978, 10.715, 10.955], [-8.875, 5.818, 10.955], [0.919, 5.818, 10.955], [0.919, 10.715, 10.955], [-3.75, 9.169, 11.356], [-3.75, 14.066, 11.356], [1.147, 4.272, 11.356], [1.147, 9.169, 11.356], [-3.75, 4.272, 11.356], [-3.618, 6.729, 12.244], [-3.623, 11.625, 12.247], [-8.486, 6.714, 12.24], [1.288, 6.721, 12.241], [-3.612, 1.825, 12.24], [-3.412, 8.274, 12.669], [-3.415, 13.173, 12.663], [1.518, 3.366, 12.629], [1.518, 8.266, 12.643], [-3.405, 3.368, 12.66], [-1.888, 8.491, 13.154], [-6.778, 3.625, 13.097], [-6.735, 8.555, 12.994], [3.046, 8.46, 13.12], [-1.871, 3.573, 13.124], [-4.344, 8.649, 13.944], [-4.323, 13.552, 13.95], [0.617, 3.704, 13.921], [0.608, 8.672, 13.904], [-4.332, 3.712, 13.94], [-0.91, 8.869, 14.382], [-5.864, 3.95, 14.383], [-5.894, 8.884, 14.325], [3.934, 8.82, 14.419], [-0.912, 3.923, 14.372], [-1.101, 5.472, 14.782], [-1.125, 10.401, 14.829], [-6.03, 5.484, 14.851], [-6.134, 10.398, 14.828], [-1.25, 0.551, 14.878], [-1.13, 7.939, 15.686], [-1.39, 12.837, 15.653], [-6.394, 7.952, 15.54], [3.623, 7.901, 15.716], [-1.215, 3.021, 15.681], [-1.436, 6.401, 16.049], [-1.539, 11.3, 16.105], [-6.448, 6.441, 16.074], [-6.41, 11.268, 16.161], [-1.505, 1.509, 16.151], [-3.006, 6.288, 16.4], [-3.038, 10.934, 16.561], [-7.922, 6.086, 16.603], [1.876, 6.216, 16.729], [1.873, 11.238, 16.694], [-0.606, 5.926, 17.362], [-0.602, 11.018, 17.389], [-5.422, 6.352, 17.334], [-5.46, 10.781, 17.392], [-0.577, 1.044, 17.405], [-3.932, 6.992, 17.52], [-3.949, 10.197, 17.685], [-8.863, 5.396, 17.714], [0.905, 5.541, 17.84], [0.914, 10.797, 17.927], [-3.968, 8.605, 17.306], [-3.784, 13.639, 17.938], [1.14, 3.998, 18.164], [1.113, 9.326, 18.498], [-3.439, 6.647, 19.012], [0.667, 18.308, 20.298], [3.411, 16.993, 20.214], [5.947, 15.886, 20.276], [-2.178, 18.187, 19.794], [-0.582, 15.798, 20.217], [2.138, 14.529, 20.196], [4.741, 13.375, 20.143], [-3.42, 15.799, 20.072], [-1.701, 13.305, 20.167], [0.908, 12.137, 20.108], [3.478, 10.957, 20.112], [-4.635, 13.32, 19.969], [1.878, 20.678, 20.022], [4.476, 19.506, 20.255], [7.213, 18.249, 20.168], [-1.025, 20.678, 19.936], [0.192, 20.02, 22.44], [2.696, 18.893, 22.35], [5.144, 17.654, 22.394], [7.677, 16.568, 22.425], [-1.039, 17.56, 22.384], [1.489, 16.428, 22.425], [3.954, 15.175, 22.371], [6.469, 14.086, 22.415], [-2.213, 15.086, 22.466], [0.278, 13.966, 22.334], [2.734, 12.742, 22.309], [5.219, 11.648, 22.463], [-3.456, 12.643, 22.407], [-0.971, 11.534, 22.344], [1.505, 10.298, 22.389], [4.018, 9.197, 22.373], [0.883, 18.265, 24.622], [3.331, 17.041, 24.622], [5.78, 15.817, 24.622], [-1.566, 19.49, 24.622], [-0.342, 15.817, 24.622], [2.107, 14.592, 24.622], [4.555, 13.368, 24.622], [-2.79, 17.041, 24.622], [-1.566, 13.368, 24.622], [0.883, 12.144, 24.622], [3.331, 10.92, 24.622], [-4.014, 14.592, 24.622], [2.107, 20.714, 24.622], [4.555, 19.49, 24.622], [7.004, 18.265, 24.622], [-0.342, 21.938, 24.622], [0.271, 20.102, 26.659], [2.719, 18.877, 26.659], [5.168, 17.653, 26.659], [7.616, 16.429, 26.659], [-0.954, 17.653, 26.659], [1.495, 16.429, 26.659], [3.943, 15.205, 26.659], [6.392, 13.98, 26.659], [-2.178, 15.205, 26.659], [0.271, 13.98, 26.659], [2.719, 12.756, 26.659], [5.168, 11.532, 26.659], [-3.402, 12.756, 26.659], [-0.954, 11.532, 26.659], [1.495, 10.308, 26.659], [3.943, 9.084, 26.659]]}, "structure_relaxed_by_DFT": {"cell_angstrom": [[4.897, 9.794, 0.0], [-9.794, 4.897, 0.0], [0.0, 0.0, 32.159]], "elements": ["O", "O", "O", "O", "O", "Si", "Si", "Si", "Si", "Si", "O", "O", "O", "O", "O", "O", "O", "O", "O", "O", "Si", "Si", "Si", "Si", "Si", "O", "O", "O", "O", "O", "O", "O", "O", "O", "O", "Si", "Si", "Si", "Si", "Si", "O", "O", "O", "O", "O", "O", "O", "O", "O", "O", "Si", "Si", "Si", "Si", "Si", "O", "O", "O", "O", "O", "O", "O", "O", "O", "O", "Si", "Si", "Si", "Si", "Si", "O", "O", "O", "O", "O", "O", "O", "O", "O", "O", "Si", "Si", "Si", "Si", "Si", "O", "O", "O", "O", "O", "O", "O", "O", "O", "O", "Si", "Si", "Si", "Si", "Si", "O", "O", "O", "O", "O", "O", "O", "O", "O", "O", "Si", "Si", "Si", "Si", "Si", "O", "O", "O", "O", "O", "Ag", "Ag", "Ag", "Ag", "Ag", "Ag", "Ag", "Ag", "Ag", "Ag", "Ag", "Ag", "Ag", "Ag", "Ag", "Ag", "Ag", "Ag", "Ag", "Ag", "Ag", "Ag", "Ag", "Ag", "Ag", "Ag", "Ag", "Ag", "Ag", "Ag", "Ag", "Ag", "Ag", "Ag", "Ag", "Ag", "Ag", "Ag", "Ag", "Ag", "Ag", "Ag", "Ag", "Ag", "Ag", "Ag", "Ag", "Ag", "Ag", "Ag", "Ag", "Ag", "Ag", "Ag", "Ag", "Ag", "Ag", "Ag", "Ag", "Ag", "Ag", "Ag", "Ag", "Ag"], "positions_angstrom": [[-3.75, 6.499, 5.5], [-3.75, 11.396, 5.5], [-8.647, 6.499, 5.5], [1.147, 6.499, 5.5], [1.147, 11.396, 5.5], [-3.356, 7.783, 6.191], [-3.356, 12.68, 6.191], [-8.253, 7.783, 6.191], [1.541, 7.783, 6.191], [-3.356, 2.886, 6.191], [-1.885, 8.407, 6.319], [-6.782, 3.51, 6.319], [-6.782, 8.407, 6.319], [3.012, 8.407, 6.319], [-1.885, 3.51, 6.319], [-4.295, 8.673, 7.143], [-4.295, 13.57, 7.143], [0.602, 3.776, 7.143], [0.602, 8.673, 7.143], [-4.295, 3.776, 7.143], [-0.948, 8.866, 7.555], [-5.844, 3.969, 7.555], [-5.844, 8.866, 7.555], [3.949, 8.866, 7.555], [-0.948, 3.969, 7.555], [-1.179, 5.502, 7.981], [-1.179, 10.399, 7.981], [-6.076, 5.502, 7.981], [-6.076, 10.399, 7.981], [-1.179, 0.605, 7.981], [-1.294, 7.955, 8.854], [-1.294, 12.852, 8.854], [-6.191, 7.955, 8.854], [3.603, 7.955, 8.854], [-1.294, 3.058, 8.854], [-1.528, 6.412, 9.265], [-1.528, 11.31, 9.265], [-6.425, 6.412, 9.265], [-6.425, 11.31, 9.265], [-1.528, 1.516, 9.265], [-3.078, 6.21, 9.672], [-3.078, 11.106, 9.672], [-7.975, 6.21, 9.672], [1.819, 6.21, 9.672], [1.819, 11.106, 9.672], [-0.628, 6.034, 10.552], [-0.628, 10.931, 10.552], [-5.525, 6.034, 10.552], [-5.525, 10.931, 10.552], [-0.628, 1.137, 10.552], [-3.978, 5.818, 10.955], [-3.978, 10.715, 10.955], [-8.875, 5.818, 10.955], [0.919, 5.818, 10.955], [0.919, 10.715, 10.955], [-3.75, 9.169, 11.356], [-3.75, 14.066, 11.356], [1.147, 4.272, 11.356], [1.147, 9.169, 11.356], [-3.75, 4.272, 11.356], [-3.599, 6.731, 12.233], [-3.612, 11.627, 12.239], [-8.481, 6.718, 12.233], [1.298, 6.725, 12.232], [-3.599, 1.828, 12.231], [-3.395, 8.275, 12.67], [-3.401, 13.174, 12.665], [1.529, 3.369, 12.632], [1.533, 8.268, 12.646], [-3.388, 3.37, 12.661], [-1.866, 8.505, 13.134], [-6.758, 3.628, 13.07], [-6.718, 8.554, 12.97], [3.067, 8.468, 13.096], [-1.848, 3.581, 13.099], [-4.331, 8.634, 13.938], [-4.308, 13.548, 13.947], [0.632, 3.718, 13.919], [0.626, 8.673, 13.904], [-4.314, 3.72, 13.933], [-0.896, 8.886, 14.377], [-5.851, 3.965, 14.368], [-5.883, 8.885, 14.311], [3.945, 8.827, 14.412], [-0.903, 3.935, 14.365], [-1.092, 5.489, 14.754], [-1.096, 10.424, 14.798], [-6.015, 5.508, 14.802], [-6.097, 10.409, 14.787], [-1.228, 0.563, 14.849], [-1.138, 7.955, 15.67], [-1.384, 12.855, 15.63], [-6.416, 7.964, 15.515], [3.602, 7.903, 15.692], [-1.226, 3.031, 15.658], [-1.433, 6.41, 16.032], [-1.522, 11.314, 16.085], [-6.46, 6.444, 16.04], [-6.404, 11.262, 16.131], [-1.499, 1.511, 16.134], [-3.008, 6.294, 16.36], [-3.027, 10.929, 16.504], [-7.932, 6.061, 16.535], [1.874, 6.163, 16.653], [1.87, 11.221, 16.642], [-0.602, 5.947, 17.341], [-0.592, 11.046, 17.371], [-5.427, 6.359, 17.29], [-5.448, 10.796, 17.364], [-0.567, 1.072, 17.385], [-3.939, 7.003, 17.476], [-3.928, 10.205, 17.65], [-8.853, 5.389, 17.691], [0.914, 5.538, 17.814], [0.935, 10.807, 17.912], [-3.981, 8.613, 17.241], [-3.824, 13.614, 17.846], [1.11, 3.986, 18.136], [1.101, 9.303, 18.426], [-3.447, 6.668, 18.967], [0.638, 18.332, 20.252], [3.375, 17.017, 20.17], [5.907, 15.862, 20.235], [-2.193, 18.183, 19.758], [-0.585, 15.797, 20.186], [2.126, 14.533, 20.141], [4.691, 13.35, 20.087], [-3.426, 15.776, 20.025], [-1.714, 13.317, 20.122], [0.901, 12.136, 20.048], [3.459, 10.926, 20.107], [-4.663, 13.294, 19.88], [1.878, 20.682, 19.941], [4.466, 19.49, 20.182], [7.203, 18.22, 20.076], [-1.058, 20.67, 19.916], [0.21, 20.072, 22.382], [2.68, 18.881, 22.286], [5.133, 17.672, 22.325], [7.628, 16.515, 22.375], [-1.032, 17.615, 22.334], [1.463, 16.417, 22.343], [3.939, 15.19, 22.305], [6.416, 14.036, 22.351], [-2.204, 15.135, 22.409], [0.254, 13.95, 22.272], [2.722, 12.762, 22.255], [5.169, 11.598, 22.395], [-3.434, 12.688, 22.332], [-0.984, 11.517, 22.266], [1.503, 10.305, 22.311], [3.98, 9.134, 22.299], [0.87, 18.268, 24.533], [3.318, 17.043, 24.533], [5.767, 15.819, 24.533], [-1.579, 19.492, 24.533], [-0.355, 15.819, 24.533], [2.094, 14.595, 24.533], [4.542, 13.371, 24.533], [-2.803, 17.043, 24.533], [-1.579, 13.371, 24.533], [0.87, 12.146, 24.533], [3.318, 10.922, 24.533], [-4.027, 14.595, 24.533], [2.094, 20.716, 24.533], [4.542, 19.492, 24.533], [6.991, 18.268, 24.533], [-0.355, 21.94, 24.533], [0.258, 20.104, 26.571], [2.706, 18.88, 26.571], [5.154, 17.656, 26.571], [7.603, 16.431, 26.571], [-0.967, 17.656, 26.571], [1.482, 16.431, 26.571], [3.93, 15.207, 26.571], [6.379, 13.983, 26.571], [-2.191, 15.207, 26.571], [0.258, 13.983, 26.571], [2.706, 12.759, 26.571], [5.154, 11.534, 26.571], [-3.415, 12.759, 26.571], [-0.967, 11.534, 26.571], [1.482, 10.31, 26.571], [3.93, 9.086, 26.571]]}, "notes_on_the_results": {"warnings": ["The first layer's atoms have moved sideways against one another by 0.6 Å in rms, so that layer has turned or rearranged under the rest of the film, and the results are for that structure.", "The film wasn't laid on the reconstruction whose surface energy is given, but on a costlier one. On the lower one its height, its structure and any barrier could differ a good deal."], "why_null": "Values of work_of_adhesion_J_per_m2, work_to_part_J_per_m2, work_to_part_before_sides_relax_J_per_m2, work_to_part_by_PET_MAD_J_per_m2, given_back_as_sides_relax_J_per_m2 and contact_angle_degrees that aren't known to be sound are left out."}, "run_times": ["search of a film's placings with PET-MAD (184 atoms): 371 s on 16 vCPUs (AMD EPYC).", "r²SCAN+rVV10 relaxation of a slab, 5 runs (64 to 184 atoms): 46 to 1,227 s each on 16 vCPUs (AMD EPYC, Intel Xeon).", "r²SCAN+rVV10 levels of a slab (184 atoms): 219 s on 16 vCPUs (Intel Xeon)."]}